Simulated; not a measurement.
{"formula": "NH4CN7", "space_group": "P2_1", "property": "effective masses", "method": {"name": "r²SCAN+rVV10 without spin–orbit coupling or phonons, as the bare bands' conductivity masses, averaged over each edge's carriers at 300 K", "program": "The DFT code and BoltzTraP2 26.3.1"}, "notes": ["A carrier's mass is the harmonic mean over directions.", "The distance to the next band is the least at one k-point, among the states within 0.1 eV of the edge.", "Values are capped at 50 mₑ. A heavier mass is only rough, and the interpolation's noise can make it far too light.", "Coordinates of k are in the reciprocal axes of the conventional cell.", "The remaining notes are on the crystal's structure and ground state.", "In a crystal of molecules, the gap in r²SCAN+rVV10 was typically 35 to 45% narrower than by G₀W₀ in our tests."], "values": {"electron_mass_mₑ": 17, "electron_masses_by_direction_mₑ": {"along b": 6.6, "at 21° from a": "over 50", "at 10° from [101]": "over 50"}, "electron_density_of_states_mass_mₑ": 19, "effective_density_of_conduction_states_at_300_K_per_cm3": 2e+21, "conduction_bottom_at": "near k = (0.25, 0, 0.33)", "distance_to_the_next_conduction_band_eV": 0.07, "hole_mass_mₑ": 11, "hole_masses_by_direction_mₑ": {"along a": 4.2, "normal to the ab plane": 32, "along b": "over 50"}, "hole_density_of_states_mass_mₑ": 11, "effective_density_of_valence_states_at_300_K_per_cm3": 8.9e+20, "valence_top_at": "zone-boundary point k = (0.5, 0, 0)", "distance_to_the_next_valence_band_eV": 0.0}, "structure": {"cell": {"a": 3.695, "b": 6.914, "c": 9.856, "beta": 100.37}, "sites": [["C", "2a", 0.0405, 0, 0.2218], ["H", "2a", 0.3569, 0.8019, 0.6493], ["H", "2a", 0.2983, 0.4374, 0.2669], ["H", "2a", 0.3387, 0.047, 0.6404], ["H", "2a", 0.3597, 0.4245, 0.4406], ["N", "2a", 0.0579, 0.8076, 0.2265], ["N", "2a", 0.0579, 0.2644, 0.6561], ["N", "2a", 0.0805, 0.5768, 0.6703], ["N", "2a", 0.1348, 0.1179, 0.1191], ["N", "2a", 0.1407, 0.4228, 0.5953], ["N", "2a", 0.2574, 0.0351, 0.0265], ["N", "2a", 0.3729, 0.9807, 0.9351], ["N", "2a", 0.4892, 0.4269, 0.3549]], "relaxed_in": "r²SCAN+rVV10", "starting_structure": "a measured one from the Crystallography Open Database"}, "ground_state": {"method": "r²SCAN+rVV10", "program": "dft", "energy_above_hull_meV_per_atom": 311, "magnetic_order": "none"}, "notes_on_the_results": {"notes": ["Electrons, whose edge lies at a point near k = (0.25, 0, 0.33): 6.63 mₑ along b, 61 at 21° from a and 160 at 10° from [101], with a harmonic mean of 17.3. Their density-of-states mass, with all bands and valleys, is 18.6 mₑ. At the edge's own wavevector, the next band lies 0.39 eV higher. Among the states within 0.1 eV of the edge, that vertical distance falls to about 0.07 eV.", "Holes, whose edge lies at the zone-boundary point k = (0.5, 0, 0): 4.19 mₑ along a, 32.1 normal to the ab plane and 64 along b, with a harmonic mean of 10.5. Their density-of-states mass, with all bands and valleys, is 10.8 mₑ. At the edge's own wavevector, the next band lies 0.05 eV lower. Among the states within 0.1 eV of the edge, that vertical distance falls to zero.", "The remaining notes are on the crystal's structure and ground state.", "Its volume ends 6% smaller than in the measured structure from which it began. The calculation leaves out thermal and zero-point expansion."], "on_the_method": {"known_error": "We have no test on crystals of molecules or on bands as narrow as its electrons' and holes', whose masses depend strongly on the functional, and whose real carriers often hop as small polarons."}}, "run_times": {"this_property": ["r²SCAN+rVV10 single point with band energies, 6 runs (26 atoms, 36 k-points): from 7 s (bands at 26 k-points) to 25 s (bands at 320 k-points) on 16 vCPUs (AMD EPYC), summing to 96 s.", "r²SCAN+rVV10 single point with band energies (26 atoms, 36 k-points, bands at 1 k-point): 14 s on 4 vCPUs (AMD EPYC).", "BoltzTraP2, band interpolation and Boltzmann transport (26 atoms, 5 bands, 592 irreducible k-points): 30 s on 4 vCPUs (AMD EPYC).", "Together these used 29 vCPU-minutes."]}}